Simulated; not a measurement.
{"formula": "BaCaZr2O6", "space_group": "Imm2", "property": "electronic permittivity and Born charges", "method": {"name": "HSE06 perturbation theory, with the ions held, on the structure from r²SCAN", "program": "dft", "known_error": "In our tests of HSE06 on 19 crystals without moments, the electronic permittivity was typically 2% from the measured one, and at worst 35% too low."}, "notes": ["The indices and the reflectance, at normal incidence, hold well below the gap and above the vibrations, and the polarisability is by Clausius and Mossotti's relation. A single permittivity is a mean over directions, and the single index and the reflectance follow from the mean electronic permittivity. The principal indices are listed lowest first, and the birefringence is their spread.", "Tensors have x along a and y in the plane of a and b, and a Born tensor is that of the atom at its site's listed position, with a row for each direction of the field. An element's sites are numbered in the structure's order.", "The remaining notes are on the crystal's structure and ground state.", "The gap in r²SCAN is typically 20 to 30% too narrow, by our tests."], "caution": "Some of these results are doubtful; see the notes after them.", "values": {"electronic_permittivity": 4.14, "refractive_index": 2.03, "principal_refractive_indices": [2.033, 2.034, 2.034], "birefringence": 0.001, "reflectance_below_the_gap": 0.116, "electronic_polarisability_Å3_per_formula_unit": 17.1, "electronic_permittivity_tensor": [[4.13, 0, 0], [0, 4.14, 0], [0, 0, 4.14]], "born_charges_e": [{"site": "Ba", "mean": 2.65, "tensor": [[2.57, 0, 0], [0, 2.5, 0], [0, 0, 2.89]]}, {"site": "Ca", "mean": 2.46, "tensor": [[2.49, 0, 0], [0, 2.43, 0], [0, 0, 2.45]]}, {"site": "Zr", "mean": 5.73, "tensor": [[5.7, 0, 0], [0, 5.84, 0.26], [0, -0.46, 5.65]]}, {"site": "O1", "mean": -2.83, "tensor": [[-1.63, 0, 0], [0, -4.66, 0], [0, 0, -2.21]]}, {"site": "O2", "mean": -2.72, "tensor": [[-1.91, 0, 0], [0, -4.25, 0], [0, 0, -1.98]]}, {"site": "O3", "mean": -2.75, "tensor": [[-3.23, -0.03, 1.27], [-0.09, -1.92, -0.02], [1.23, -0.1, -3.11]]}]}, "structure": {"cell": {"a": 5.873, "b": 8.176, "c": 5.823}, "sites": [["Ba", "2a", 0, 0, 0], ["Ca", "2b", 0, 0.5, 0.0279], ["Zr", "4d", 0, 0.2506, 0.5037], ["O", "2a", 0, 0, 0.4438], ["O", "2b", 0, 0.5, 0.6095], ["O", "8e", 0.2332, 0.2955, 0.2328]], "relaxed_in": "r²SCAN", "starting_structure": "a calculated one from the Materials Project"}, "ground_state": {"method": "r²SCAN", "program": "dft", "energy_above_hull_meV_per_atom": 44, "magnetic_order": "none"}, "notes_on_the_results": {"notes": ["Those differ slightly, which adds to the error of any difference between the runs, and can by itself fail a check.", "The field's first k-mesh was too coarse, so HSE06's response is from a finer one.", "The structure's stability wasn't tested in HSE06. In r²SCAN a vibration at Γ is imaginary, at 69i cm⁻¹.", "The remaining notes are on the crystal's structure and ground state.", "Learned potentials relaxed some other structures of this formula and put them higher, and DFT didn't calculate them, so one may still be lower."]}, "run_times": {"this_property": ["HSE06 single point (10 atoms, 16 k-points): 7 s on 16 vCPUs (Intel Xeon).", "HSE06 DFPT permittivity and Born charges with their ground state (10 atoms, 16 k-points): 3.6 min on 16 vCPUs (Intel Xeon).", "HSE06 DFPT permittivity and Born charges with their ground state (10 atoms, 4×4×4 k-mesh, further k-points of its own for the field's response): 74 s on 16 vCPUs (Intel Xeon).", "Together these used 79 vCPU-minutes."]}}